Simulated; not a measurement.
{"formula": "InN", "space_group": "P6_3mc", "property": "the elastic constants, and the bulk, shear and Young's moduli", "method": {"name": "small strains, starting from the crystal as relaxed in PBEsol", "program": "our DFT code", "run_in": "PBEsol", "as_run": ["Our DFT code strained the relaxed crystal, in PBEsol."], "in_general": "The cell is strained slightly along each independent direction, its atoms are relaxed, and the elastic constants are read from the stresses, in the ground state's own method and magnetic order. The moduli are Hill's means for a dense polycrystal at 0 K. They say how a perfect crystal gives at first, and nothing of when it yields or breaks. Our DFT code, VASP or ABINIT gives the forces and stresses, and our own scripts fit the constants to them. Outside our DFT code they also relax the atoms, and they correct VASP's stress for its cutoff."}, "notes": ["Our DFT code strained the relaxed crystal, in PBEsol."], "values": {"bulk_modulus_in_GPa": 136, "shear_modulus_in_GPa": 54, "Young's_modulus_in_GPa": 143}, "structure": {"cell": {"a": 3.537, "c": 5.713}, "sites": [["In", "2b", "1/3", "2/3", 0], ["N", "2b", "1/3", "2/3", 0.3789]], "relaxed_in": "PBEsol", "starting_structure": "a measured one from the Crystallography Open Database"}, "notes_on_the_results": {"notes": ["Elastic constants in GPa (atoms relaxed under strains of about 2%, x along a and y in the plane of a and b): C₁₁ = 215, C₁₂ = 107, C₁₃ = 88.9, C₃₃ = 221, C₄₄ = 48.1.", "A polycrystal, by Hill's mean: bulk modulus 136 GPa, shear modulus 54.2 GPa, Young's modulus 143 GPa, Poisson's ratio 0.32."]}, "run_times": {"this_calculation": ["Our DFT code, PBEsol relaxation in a fixed cell for the elastic constants, 4 runs (4 atoms, 5,733 k-points): from 8 s to 78 s (both of those: 4 steps) on 16 vCPUs (Intel Xeon), summing to 3.0 min."]}}